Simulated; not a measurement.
{"formula": "Hf4ZnInC2", "space_group": "P-6m2", "property": "electric field gradients and quadrupole couplings", "method": {"name": "r²SCAN", "program": "dft", "known_error": "In our tests on 74 crystals, 83 quadrupole couplings of various elements lay typically 10% from the measured ones, and within 25% four times in five, though small ones can be far off."}, "notes": ["The gradients are for atoms at rest. Vzz is the tensor's principal value of largest size. A coupling is the size of eQVzz/h, for the isotope's tabulated quadrupole moment Q (Stone, IAEA, INDC(NDS)-0833, 2021). A site's number counts its element's sites in the structure's order.", "Spin–orbit coupling is left out, which can move the gradients at and beside Hf and In. In our tests it moved some heavy elements' by next to nothing, and Bi's in Bi₂Se₃ by over half."], "caution": "Some of these results are doubtful; see the notes after them.", "structure": {"cell": {"a": 3.286, "c": 14.504}, "sites": [["Hf", "2g", 0, 0, 0.3286], ["Hf", "2h", "1/3", "2/3", 0.1575], ["Zn", "1a", 0, 0, 0], ["In", "1d", "1/3", "2/3", 0.5], ["C", "2i", "2/3", "1/3", 0.2442]], "relaxed_in": "r²SCAN", "starting_structure": "a calculated one from the Open Quantum Materials Database"}, "values": {"sites": {"Hf1": {"Vzz_1e21_V_per_m2": 11.2, "asymmetry": 0.0, "isotope": "177Hf", "quadrupole_coupling_size_MHz": 913, "highest_NQR_line_MHz": 196}, "Hf2": {"Vzz_1e21_V_per_m2": 10.8, "asymmetry": 0.0, "isotope": "177Hf", "quadrupole_coupling_size_MHz": 880, "highest_NQR_line_MHz": 189}, "Zn": {"Vzz_1e21_V_per_m2": -13.0, "asymmetry": 0.0, "isotope": "67Zn", "quadrupole_coupling_size_MHz": 38.5, "highest_NQR_line_MHz": 11.5}, "In": {"Vzz_1e21_V_per_m2": -25.4, "asymmetry": 0.0, "Vzz_axis": "along c", "isotope": "115In", "quadrupole_coupling_size_MHz": 475, "highest_NQR_line_MHz": 79.2}, "C": {"Vzz_1e21_V_per_m2": 0.24, "asymmetry": 0.0}}}, "ground_state": {"method": "r²SCAN", "program": "dft", "energy_above_hull_meV_per_atom": 59, "magnetic_order": "none"}, "notes_on_the_results": {"notes": ["By Löwdin's projections, In's p orbital along the axis of Vzz holds 1.06 electrons, and the two across it 0.64 each on average. These counts move charge from anions to cations, so they compare only between sites with like neighbours, and to about 0.03 electron. In our tests such counts followed large changes of a gradient, but not always those of about 10%.", "At Hf1, Hf2, Zn and C, a coarser mesh of k-points may change the gradient by up to a quarter, or by 0.04 × 10²¹ V/m² where it is small."]}, "run_times": {"this_property": ["r²SCAN single point with electric field gradients (8 atoms, 3,750 k-points): 28 s on 16 vCPUs (AMD EPYC).", "r²SCAN single point with electric field gradients (8 atoms, 1,805 k-points): 64 s on 4 vCPUs (AMD EPYC).", "r²SCAN single point (8 atoms, 900 k-points): 50 s on 4 vCPUs (AMD EPYC).", "Together these used 15 vCPU-minutes."]}}